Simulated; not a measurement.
{"formula": "LiMg4Os2H13", "space_group": "P6_3/mmc", "property": "refractive index and optical absorption", "method": {"name": "r²SCAN by independent particles, moved to HSE06's gap, without excitons, local fields, phonons or spin–orbit coupling", "program": "dft", "known_error": "In our tests on 54 crystals with direct gaps over 1.2 eV, it missed the refractive index measured below the gap by 3% on average, while Abbe numbers were about a quarter too high, and absorption near the edge was often only half the measured."}, "notes": ["If p, d or f levels of Os form a band edge, spin–orbit coupling mixes them, which can brighten a weak or forbidden transition, though not one that parity forbids, and can shrink the spread between polarisations.", "If this gap lies between the filled and the empty d levels of Os, excitations within that shell can absorb light far below it.", "The onsets share the error of HSE06's gap. In our tests on 13 compounds of Ru, Rh or Os without moments, to which it gave under 2.3 eV, HSE06's gap was always wider than the measured one, by 0.35 eV on average.", "The remaining notes are on the crystal's structure and ground state.", "The gap in r²SCAN is typically 20 to 30% too narrow, by our tests.", "With spin–orbit coupling a gap in r²SCAN is usually too narrow, so it needn't be nearer the real one than the gap without."], "caution": "Some of these results are doubtful; see the notes after them.", "structure": {"cell": {"a": 4.696, "c": 18.359}, "sites": [["Li", "2c", "1/3", "2/3", 0.25], ["Mg", "4e", 0, 0, 0.1493], ["Mg", "4f", "1/3", "2/3", 0.5525], ["Os", "4f", "1/3", "2/3", 0.1046], ["H", "2b", 0, 0, 0.25], ["H", "12k", 0.1648, 0.3296, 0.0514], ["H", "12k", 0.4992, 0.9984, 0.1604]], "relaxed_in": "r²SCAN", "starting_structure": "a calculated one from the Materials Project"}, "values": {"refractive_index_at_long_wavelengths": 2.07, "electronic_permittivity": 4.28, "refractive_index_at_589_nm": 2.11, "refractive_index_at_589_nm_by_polarisation": {"across c": 2.13, "along c": 2.08}, "birefringence_at_long_wavelengths": 0.049, "birefringence_at_589_nm": 0.055, "abbe_number": 33, "onset_of_direct_absorption_at_1_per_μm_eV": 4.87, "onset_above_band_gap_eV": 0.28, "onset_of_direct_absorption_at_10_per_μm_eV": 5.46, "direct_absorption_at_589_nm_per_μm": 0, "efficiency_of_an_ideal_solar_cell_0.5_μm_thick_by_direct_absorption_percent": 0.0}, "ground_state": {"method": "r²SCAN", "program": "dft", "energy_above_hull_meV_per_atom": 0, "magnetic_order": "none"}, "notes_on_the_results": {"notes": ["Every transition is moved up by 0.85 eV, which makes the least direct gap 4.59 eV, as in HSE06. That is also its band gap.", "The transition across r²SCAN's least direct gap, at M, is forbidden or nearly so: its Kane energy 2|p|²/m is under 0.01 eV. The first transition at that point whose mean Kane energy is 1 eV or more lies 1.19 eV higher.", "Some polarisation reaches 1 per μm at 4.84 eV, and at 5.09 eV all of them do, a spread of 0.26 eV. By axis, it is first reached at 4.84 eV across c and 5.09 eV along c.", "Up to 12 eV, the mean ε₂, smoothed, has peaks of 1.5 at 5.7 eV and 10 at 9.2 eV.", "Spin–orbit coupling, which is left out, narrows the least direct gap by 0.15 eV, and may move the onsets by as much."]}, "run_times": {"this_property": ["HSE06 single point with band energies (40 atoms, 16 k-points, bands at 3 k-points): 24 s on 16 vCPUs (AMD EPYC).", "r²SCAN single point with independent-particle optics, 2 runs (40 atoms, 72 k-points): 21 s (1 k-point for the optics, 79 empty bands) and 7.5 min (110 empty bands) on 4 vCPUs (AMD EPYC).", "Together these used 38 vCPU-minutes."]}}